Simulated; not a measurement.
{"formula": "Ba2BeNpS5", "space_group": "Cmc2_1", "property": "refractive index and optical absorption", "method": {"name": "r²SCAN+rVV10 by independent particles, moved to HSE06's gap, without excitons, local fields, phonons or spin–orbit coupling", "program": "dft", "known_error": "We have no test on magnets, and in our tests on 54 other crystals with direct gaps over 1.2 eV, it missed the refractive index measured below the gap by 3% on average."}, "notes": ["In a magnet one shift for all transitions is crude, and those within an ion's own shell, which colour many such crystals, are missing. With Np, spin–orbit coupling could lower the edge by anything from almost nothing to about 1.2 eV, and no value from this spectrum is corrected for that. If p, d or f levels of Np form a band edge, spin–orbit coupling mixes them, which can brighten a weak or forbidden transition, though not one that parity forbids. r²SCAN+rVV10 misplaces the f levels of Np, so the transitions from or to them are unreliable.", "Spin–orbit coupling, which is left out, splits a partly filled f shell, and may change the gap and this spectrum markedly.", "The onsets share the error of HSE06's gap. We have no test on such magnets, and in our tests on four magnetic dioxides of actinides HSE06 missed the measured gap by 0.3 eV on average.", "The remaining notes are on the crystal's structure and ground state.", "A partly filled 5f shell has several states in r²SCAN, and a calculation can end in one that is up to 0.1 eV per atom above the lowest, with another gap and another ranking of the magnetic orders.", "The ground state's moments on neptunium are the spins alone, without the orbital moments that spin–orbit coupling brings. The real moments on neptunium, and their order, may be quite different, or they may vanish.", "r²SCAN puts the filled 5f levels of neptunium too high and the empty ones too low, so the real gap may be much wider than r²SCAN's.", "With spin–orbit coupling a gap in r²SCAN+rVV10 is usually too narrow, so it needn't be nearer the real one than the gap without.", "r²SCAN+rVV10 can choose the wrong magnetic order, or give one to a crystal that really has none."], "caution": "The crystal's structure or ground state is in some doubt; see the notes after the results.", "values": {"refractive_index_at_long_wavelengths": 2.28, "electronic_permittivity": 5.21, "refractive_index_at_589_nm": 2.4, "refractive_index_at_589_nm_by_polarisation": {"along a": 2.43, "along b": 2.46, "along c": 2.31}, "birefringence_at_long_wavelengths": 0.119, "birefringence_at_589_nm": 0.15, "abbe_number": null, "onset_of_direct_absorption_at_1_per_μm_eV": 2.66, "onset_above_band_gap_eV": 0.1, "onset_of_direct_absorption_at_10_per_μm_eV": 3.33, "direct_absorption_at_589_nm_per_μm": 0, "efficiency_of_an_ideal_solar_cell_0.5_μm_thick_by_direct_absorption_percent": 8.4}, "structure": {"cell": {"a": 4.067, "b": 17.366, "c": 12.924}, "sites": [["Ba", "4a", 0, 0.1152, 0], ["Ba", "4a", 0, 0.1234, 0.3526], ["Be", "4a", 0, 0.4419, 0.2763], ["Np", "4a", 0, 0.1901, 0.6643], ["S", "4a", 0, 0.0383, 0.6903], ["S", "4a", 0, 0.3028, 0.0247], ["S", "4a", 0, 0.3185, 0.3083], ["S", "4a", 0, 0.34, 0.6748], ["S", "4a", 0, 0.5001, 0.4115]], "relaxed_in": "r²SCAN+rVV10", "starting_structure": "a calculated one from the Alexandria database"}, "ground_state": {"method": "r²SCAN+rVV10", "program": "dft", "energy_above_hull_meV_per_atom": 43, "magnetic_order": "antiferromagnetic"}, "notes_on_the_results": {"notes": ["Every transition is moved up by 1.11 eV, which makes the least direct gap 2.62 eV, as in HSE06. The band gap in HSE06 is 2.56 eV, and without phonons nothing is absorbed between the two.", "The transition across r²SCAN+rVV10's least direct gap is forbidden or nearly so: its Kane energy 2|p|²/m is under 0.01 eV. The first transition at that point whose mean Kane energy is 1 eV or more lies 2.01 eV higher.", "The polarisations' onsets lie close together: their spread, from where one reaches 1 per μm to where all do, is 0.03 eV.", "Up to 10 eV, the mean ε₂, smoothed by 0.1 eV, has peaks of 2.2 at 3.5 eV, 4.5 at 5.2 eV and 8.0 at 7.8 eV.", "The mean index rises by 0.1278 from 656 to 486 nm, for an Abbe number of 11.0, which doesn't count, since the crystal absorbs at or near those wavelengths.", "Sunlight (AM1.5G) offers 5.5 mA/cm² above the band gap of 2.56 eV, of which a film 500 nm thick on a mirror, with no reflection at its front, absorbs 4.0 by direct transitions. With only the radiative loss of a perfect absorber with that gap, a film's efficiency would be 8.4%.", "The remaining notes are on the crystal's structure and ground state.", "The ground state's band edges weren't searched for again with spin–orbit coupling, so its gap with that may be too wide."]}, "run_times": {"this_property": ["HSE06 single point with band energies, 2 runs (36 atoms, 8 k-points, bands at 7 k-points, spin-polarised): 18 to 38 min each on 32 vCPUs (Intel Xeon).", "PBEsol+U single point, 2 runs (36 atoms, 4 k-points, spin-polarised): 53 s to 9.0 min each on 4 vCPUs (Intel Xeon).", "PBEsol+U search for the lowest filling of the orbitals (36 atoms, 4 k-points, spin-polarised, light settings): 16 min on 4 vCPUs (Intel Xeon).", "r²SCAN+rVV10 single point with independent-particle optics (36 atoms, 48 k-points, 253 empty bands, k·p interpolation between the k-points, spin-polarised): 65 min on 32 vCPUs (Intel Xeon).", "r²SCAN+rVV10 single point with independent-particle optics (36 atoms, 48 k-points, 1 k-point for the optics, 151 empty bands, spin-polarised): 11 min on 16 vCPUs (Intel Xeon).", "Together these used 69 vCPU-hours."]}}